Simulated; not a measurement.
{"formula": "Zr2Pd", "space_group": "I4/mcm", "property": "electric field gradients and quadrupole couplings", "method": {"name": "r²SCAN", "program": "our DFT code", "known_error": "In our tests on 74 crystals, 83 quadrupole couplings of various elements lay typically 10% from the measured ones, and within 25% four times in five, though small ones can be far off."}, "notes": ["The gradients are for atoms at rest. Vzz is the tensor's principal value of largest size. A coupling is the size of eQVzz/h, for the isotope's tabulated quadrupole moment Q (Stone, IAEA, INDC(NDS)-0833, 2021).", "The gradient at Pd is what is left of large parts that cancel. In our repeats of gradients over 0.3 × 10²¹ V/m² that passed our other checks, our DFT code's and VASP's sizes differed by over a quarter at 3 of 36 sites of Pd and 12 of 55 of Pt."], "caution": "Some of these results are doubtful; see the notes after them.", "structure": {"cell": {"a": 6.686, "c": 5.411}, "sites": [["Zr", "8h", 0.1581, 0.6581, 0], ["Pd", "4a", 0, 0, 0.25]], "relaxed_in": "r²SCAN", "starting_structure": "a guess, made by putting other elements into another crystal's structure, and relaxing or resizing it with learned potentials"}, "values": {"sites": {"Zr": {"Vzz_1e21_V_per_m2": -6.56, "asymmetry": 0.88, "isotope": "91Zr", "quadrupole_coupling_size_MHz": 27.9, "highest_NQR_line_MHz": 7.53}, "Pd": {"Vzz_1e21_V_per_m2": -4.83, "asymmetry": 0.0, "Vzz_axis": "along c (towards a neighbouring Pd)", "isotope": "105Pd", "quadrupole_coupling_size_MHz": 77.0, "highest_NQR_line_MHz": 23.1}}}, "ground_state": {"method": "r²SCAN", "program": "our DFT code", "energy_above_hull_meV_per_atom": 15, "magnetic_order": "none"}, "notes_on_the_results": {"notes": ["By Löwdin's projections, Pd's d orbitals hold 9.19 electrons, and dxy + dx²−y² − (dxz + dyz)/2 − dz² is +0.03, with z along the axis of Vzz. These counts move charge from anions to cations, so they compare only between sites with like neighbours, and to about 0.03 electron. A positive imbalance makes Vzz more positive, but uneven p orbitals, which aren't counted, often outweigh it.", "At Zr, a coarser mesh of k-points may change the gradient by up to a quarter, or by 0.04 × 10²¹ V/m² where it is small.", "Where the asymmetry is near 1, Vzz's sign and axis say little.", "The remaining notes are on the crystal's structure and ground state.", "The crystal lies 15 meV per atom above another structure of this formula, a measured one (COD 1522408) in space group I4/mmm."]}, "run_times": {"this_property": ["Our DFT code, r²SCAN single point with electric field gradients (6 atoms, 15×15×15 k-mesh): 9 s on 16 vCPUs (AMD EPYC).", "Our DFT code, r²SCAN single point with electric field gradients (6 atoms, 1,536 k-points): 17 s on 4 vCPUs (AMD EPYC).", "Our DFT code, r²SCAN single point (6 atoms, 9×9×9 k-mesh): 17 s on 4 vCPUs (AMD EPYC).", "Together these used 4.7 vCPU-minutes."]}}